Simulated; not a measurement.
{"formula": "Mg3Si2O5(OH)4", "space_group": "P31m", "property": "one free layer's structure and bands, and the energy to peel it off the crystal", "method": {"name": "r²SCAN+rVV10", "program": "dft", "known_error": "In our tests its exfoliation energies lay within the wide scatter of measurements for three crystals and 35% under the one measurement for a fourth, the gaps of 11 monolayers were on average a fifth narrower than tunnelling spectra give on a substrate (which itself narrows them), and the ionisation energies of three dichalcogenides were within 0.15 eV of the usual values on a substrate, so that with the narrow gaps their affinities came out 0.4 to 0.6 eV too large, while wide-gap BN's ionisation energy was 1.5 eV too small."}, "notes": ["The layers touch through hydrogen atoms and may be held by hydrogen bonds, which hold none of the crystals in our tests.", "A layer's two faces differ, and the crystal's layers all point one way, so the free layer's energy includes that of the field across it, which the crystal lacks.", "The layer is polar, so its ionisation energies and affinities are for its lower face and then its upper one, by the heights in its structure.", "The layer's values leave out spin–orbit coupling.", "The shortest contact between the crystal's layers is H–O.", "The layer was relaxed with about 14 Å of vacuum between its images, keeping its symmetry, and wasn't tested for distortions or unstable vibrations. Its cell is converged to about 0.3% by its stress, with any steps made between relaxations in fixed cells.", "The space group and the ground state are the bulk crystal's, as are the sizes of the errors in the later notes, though their warnings about the method hold for the layer too.", "The remaining notes are on the crystal's structure and ground state.", "The gap in r²SCAN+rVV10 is typically 20 to 30% too narrow, by our tests."], "caution": "Some of these results are doubtful; see the notes after them.", "structure": {"free_layer": {"layer_group_in_its_standard_setting": "p31m", "cell": {"a": 5.317, "b": 5.317, "gamma": 120.0}, "columns": ["element", "x", "y", "height_Å"], "atoms": [["Mg", 0.0, 0.6666, -0.631], ["Mg", 0.3334, 0.3334, -0.631], ["Mg", 0.6666, 0.0, -0.631], ["H", 0.0, 0.3346, -2.626], ["H", 0.3346, 0.0, -2.626], ["H", 0.6654, 0.6654, -2.626], ["H", 0.0, 0.0, 1.383], ["Si", 0.3333, 0.6667, 2.083], ["Si", 0.6667, 0.3333, 2.083], ["O", 0.0, 0.3334, -1.671], ["O", 0.3334, 0.0, -1.671], ["O", 0.6666, 0.6666, -1.671], ["O", 0.0, 0.0, 0.422], ["O", 0.3333, 0.6667, 0.461], ["O", 0.6667, 0.3333, 0.461], ["O", 0.0, 0.5063, 2.626], ["O", 0.4937, 0.4937, 2.626], ["O", 0.5063, 0.0, 2.626]], "relaxed_in": "r²SCAN+rVV10"}, "bulk_crystal": {"cell": {"a": 5.302, "c": 7.216}, "sites": [["Mg", "3c", 0.3316, 0, 0], ["H", "1a", 0, 0, 0.2891], ["H", "3c", 0.6527, 0, 0.7329], ["Si", "2b", "1/3", "2/3", 0.3837], ["O", "1a", 0, 0, 0.1562], ["O", "2b", "1/3", "2/3", 0.1629], ["O", "3c", 0.5076, 0, 0.4675], ["O", "3c", 0.6656, 0, 0.8657]], "relaxed_in": "r²SCAN+rVV10", "starting_structure": "a measured one from the Crystallography Open Database"}}, "values": {"exfoliation_energy_meV_per_Å2": 36.6, "exfoliation_energy_meV_per_atom": 49, "exfoliation_energy_without_relaxing_the_layer_meV_per_Å2": 49.2, "layer_band_gap_eV": 4.11, "layer_gap_is_direct": true, "layer_valence_top_at": "Γ", "layer_conduction_bottom_at": "Γ", "layer_ionisation_energy_eV": [4.66, 8.43], "layer_electron_affinity_eV": [0.55, 4.32], "layer_step_in_vacuum_level_eV": 3.76, "layer_magnetic_order": "none", "layer_thickness_between_outermost_nuclei_Å": 5.25, "layer_strain_when_freed_percent": 0.3, "layer_spacing_in_the_crystal_Å": 7.22, "shortest_contact_between_layers_Å": 2.06}, "ground_state": {"method": "r²SCAN+rVV10", "program": "dft", "energy_above_hull_meV_per_atom": 0, "magnetic_order": "none"}, "notes_on_the_results": {"notes": ["Where the edges lie is less sure than the gap, since other valleys may come close.", "The layer's gap in HSE06 isn't given, since that is set up only for a layer with a gap of its own whose two faces' vacuum levels differ by under 0.5 eV.", "The free layer's field may be why its gap is narrower than the crystal's. Its two edges would then lie towards opposite faces, and light might be only weakly absorbed between them. Neither was calculated."]}, "run_times": {"this_property": ["r²SCAN+rVV10 single point, 10 runs (18 atoms): from 12 s (25 k-points, cell with vacuum) to 22 s (100 k-points) on 4 vCPUs (AMD EPYC), summing to 2.5 min.", "r²SCAN+rVV10 relaxation in a fixed cell, 6 runs (18 atoms): from 8 s (25 k-points, cell with vacuum, 4 steps) to 14 s (25 k-points, cell with vacuum, 8 steps) on 16 vCPUs (AMD EPYC), summing to 71 s.", "r²SCAN+rVV10 single point with band energies (18 atoms, 25 k-points, bands at 38 k-points, cell with vacuum): 13 s on 16 vCPUs (AMD EPYC).", "r²SCAN+rVV10 single point with band energies (18 atoms, 25 k-points, bands at 6 k-points, cell with vacuum): 14 s on 4 vCPUs (AMD EPYC).", "Together these used 33 vCPU-minutes."]}}